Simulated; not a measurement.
{"formula": "Ti3In", "space_group": "Pm-3n", "property": "optical response and colour of a metal", "method": {"name": "r²SCAN", "program": "dft", "known_error": "In our tests on 21 metals, its reflectance near 633 nm missed the measured one by 4 percentage points in the median, but by 19 to 28 in copper, TiN and AuAl₂, and in an earlier test by 38 in VN."}, "notes": ["The spectrum is that of independent particles, without local fields or spin–orbit coupling. The free electrons' damping isn't calculated, but taken as 0.1 eV. The transitions between bands are smeared by 0.1 eV, and their lifetimes, which would smooth peaks and dips, are left out.", "A reflectance is a flat surface's at normal incidence, and the colour is that of its mirror reflection in daylight. They and ε are means over polarisations. The film is free-standing and has that mean ε, and the sunlight is AM1.5G. The sphere is far smaller than the wavelength, and a value for a range is a mean over photon energy.", "These are the figures of the magnetic order that is given, and can change much with that order. The plasma energy and colour can be far off if the moments are false. Its magnetic order, with its orbitals, has less symmetry than the structure, and so adds to any difference between polarisations. Domains, or warmth, would average that part out.", "The lowest plasmon is taken as the first energy at which ε₁ rises through zero with an ε₂ under 2, or under 5 if that zero is sharp. The strongest peak of energy loss can lie far higher. Over 8 eV ε₁ often grazes zero, so the plasmon can be many eV wide, and another zero could have counted. Its energy hasn't been tested against measurement.", "The remaining notes are on the crystal's structure and ground state.", "r²SCAN can give a metal moments that are too large, or that the real one lacks, and can choose the wrong order."], "caution": "The crystal's structure or ground state is in some doubt; see the notes after the results.", "structure": {"cell": {"a": 5.248}, "sites": [["Ti", "6c", 0.25, 0, 0.5], ["In", "2a", 0, 0, 0]], "relaxed_in": "r²SCAN", "starting_structure": "a calculated one from the Alexandria database"}, "values": {"unscreened_plasma_energy_of_free_electrons_eV": 2.01, "polarisation_of_plasmon_and_onset": "in the direction in which the crystal conducts best", "lowest_plasmon_eV": 16.08, "interband_onset_eV": null, "reflectance_percent": {"450 nm": 52, "550 nm": 57, "633 nm": 62, "650 nm": 62}, "permittivity_at_633_nm": {"ε1": -6.5, "ε2": 23}, "interband_ε2": {"0.5 eV": 82, "0.75 eV": 58, "1 eV": 45, "1.25 eV": 36, "1.5 eV": 27, "2 eV": 22, "3 eV": 12, "5 eV": 7.3}, "plasmonic_quality_−ε1/ε2_at_633_nm": 0.28, "colour_CIELAB": {"L*": 80, "a*": 3, "b*": 6, "C*": 7}, "sunlight_absorbed_by_an_opaque_piece_percent": 40, "daylight_through_a_10_nm_film_percent": 25, "width_of_hyperbolic_range_eV": null, "absorption_of_a_small_sphere_in_water_um2_per_um3": {"400 to 700 nm": 17, "700 to 1350 nm": 4.5}, "mean_interband_ε2_from_800_to_2500_nm": 47}, "ground_state": {"method": "r²SCAN", "program": "dft", "energy_above_hull_meV_per_atom": 18, "magnetic_order": "antiferromagnetic", "kind_of_order_is_decided_in_this_method": false}, "notes_on_the_results": {"notes": ["The free electrons' plasma energy is 2.01 eV (2.2 along a, 1.9 along c and 1.9 along b). The plasmon is given for light polarised in the direction in which the crystal conducts best. That polarisation's ε₁ first rises through zero at 5.76 eV, but with an ε₂ of 6.0 that is too damped to count as a plasmon. The lowest zero that is sharp, or has little loss, is the plasmon at 16.08 eV.", "For light polarised in the direction in which the crystal conducts best, the ε₂ of the transitions between bands is already over 1 at 0.3 eV, the lowest energy that is looked at, so no onset is given. A clear window, in which it stays under 1 just above the plasmon, is looked for only where the plasmon lies under 5 eV.", "The absorption of a small sphere of it in water has no strong, clear peak between 0.5 and 5 eV, but rises to 68 μm² per μm³ by 5 eV. The sphere's plasmon needs ε₁ near −3.5 and a small ε₂.", "From 0.32 eV to 1.03 eV, ε₁ is negative for one polarisation and positive for another, and that is the widest of several such stretches. But to count as hyperbolic it has to be larger in size than ε₂ in both, and no such range is 0.05 eV wide. Within that stretch it comes nearest at 0.76 eV, where ε is −9.9 + 66i along a and 8.0 + 55i along b.", "The order of its spins splits polarisations that the structure makes alike, so its contrast between polarisations and any hyperbolic range may owe something to that order, and aren't given as values.", "The remaining notes are on the crystal's structure and ground state.", "The crystal lies 18 meV per atom above another structure of this formula, one from the Materials Project in space group I4/mmm.", "The magnetic order is undecided, since the lowest states are too close to rank with confidence.", "In its magnetic order, a distortion shifts atoms by up to 0.01 Å, which is averaged out in the structure that is given."]}, "run_times": {"this_property": ["r²SCAN single point with independent-particle optics (16 atoms, 432 k-points, 145 empty bands, k·p interpolation between the k-points, spin-polarised): 39 min on 16 vCPUs (Intel Xeon)."]}}